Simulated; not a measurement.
{"formula": "C12H25NO13", "space_group": "P1", "property": "orbital make-up of the electronic states", "method": {"name": "r²SCAN+rVV10, with Löwdin's projections of the states", "program": "our DFT code", "known_error": "In our tests on 61 crystals, our DFT code and VASP agreed within 0.05 eV on a centre and 1 point on a share nine times in ten, but another choice of orbitals often changes a share by 10 to 60% of itself, and typically moves a centre by 0.1 eV, or by 0.3 for an early metal's d and 0.7 for a metal's p."}, "notes": ["Our DFT code projects the states on free atoms' orbitals, made orthogonal by Löwdin's method, and our own script averages over energy, so counts and shares are approximate.", "A shell's centre is the mean energy of the middle 80% of its filled states, over all its element's atoms, and its marks are the means around their 10% and 90% points. Its count includes its share of the bonds, so a formally empty shell has one too.", "What a shell has below the lowest energy that is counted, as in the 2s bands of N, O and F, is left out, so its count can be short.", "Energies are from the valence-band top, and states are counted down to −12 eV. A shell may have gaps between its marks, so its centre is a mean and needn't be a level. Weight in a distant band can pull a mark far out, and the centre too.", "The shares of the highest filled and the lowest empty state are means over any states that are degenerate with them. Those within 0.3 eV can differ, since a flatter band nearby can outweigh that state.", "The rest of the states lies in shells that aren't named, such as most elements' outer s, or in no orbital, as between the atoms.", "The remaining notes are on the crystal's structure and ground state.", "In a crystal of molecules, the gap in r²SCAN+rVV10 was typically 35 to 45% narrower than by G₀W₀ in our tests."], "structure": {"cell": {"a": 6.841, "b": 7.597, "c": 8.575, "alpha": 79, "beta": 72.21, "gamma": 67.59}, "sites": [["C", "1a", 0, 0, 0], ["C", "1a", 0.0145, 0.7992, 0.0746], ["C", "1a", 0.1044, 0.3586, 0.4402], ["C", "1a", 0.2043, 0.1994, 0.5612], ["C", "1a", 0.4251, 0.9042, 0.458], ["C", "1a", 0.4465, 0.1691, 0.5489], ["C", "1a", 0.4449, 0.6972, 0.4767], ["C", "1a", 0.5571, 0.9538, 0.5456], ["C", "1a", 0.7238, 0.3662, 0.8964], ["C", "1a", 0.815, 0.3489, 0.0424], ["C", "1a", 0.8583, 0.1471, 0.1261], ["C", "1a", 0.8808, 0.2147, 0.7789], ["H", "1a", 0.1138, 0.4925, 0.4612], ["H", "1a", 0.1625, 0.0105, 0.9543], ["H", "1a", 0.158, 0.2338, 0.2468], ["H", "1a", 0.2224, 0.5513, 0.1589], ["H", "1a", 0.2296, 0.6627, 0.6824], ["H", "1a", 0.3305, 0.7362, 0.0754], ["H", "1a", 0.3417, 0.679, 0.4099], ["H", "1a", 0.4409, 0.3696, 0.6662], ["H", "1a", 0.4869, 0.0556, 0.9029], ["H", "1a", 0.4749, 0.944, 0.3255], ["H", "1a", 0.5131, 0.2393, 0.4315], ["H", "1a", 0.531, 0.8908, 0.6733], ["H", "1a", 0.6143, 0.6144, 0.4204], ["H", "1a", 0.5682, 0.3397, 0.9423], ["H", "1a", 0.614, 0.9085, 0.0215], ["H", "1a", 0.5742, 0.5857, 0.7595], ["H", "1a", 0.7313, 0.5756, 0.1511], ["H", "1a", 0.6997, 0.1267, 0.1799], ["H", "1a", 0.8646, 0.835, 0.5505], ["H", "1a", 0.8142, 0.215, 0.6784], ["H", "1a", 0.8746, 0.6595, 0.766], ["H", "1a", 0.9122, 0.0413, 0.3404], ["H", "1a", 0.9313, 0.3775, 0.4621], ["H", "1a", 0.9264, 0.8451, 0.776], ["H", "1a", 0.9706, 0.376, 0.9973], ["O", "1a", 0.0825, 0.2422, 0.7234], ["O", "1a", 0.2188, 0.3172, 0.2761], ["O", "1a", 0.204, 0.0232, 0.526], ["O", "1a", 0.3922, 0.6201, 0.6439], ["O", "1a", 0.4699, 0.9677, 0.9998], ["O", "1a", 0.4788, 0.2305, 0.6811], ["O", "1a", 0.6654, 0.4804, 0.1568], ["O", "1a", 0.6891, 0.5525, 0.8171], ["O", "1a", 0.7828, 0.8925, 0.4654], ["O", "1a", 0.8522, 0.7504, 0.1014], ["O", "1a", 0.9011, 0.0326, 0.8672], ["O", "1a", 0.9651, 0.1256, 0.2491], ["O", "1a", 0.9682, 0.737, 0.7106], ["N", "1a", 0.2033, 0.6877, 0.1064]], "relaxed_in": "r²SCAN+rVV10", "starting_structure": "a measured one from the Crystallography Open Database"}, "values": {"filled_shells": {"C 2p": {"electrons_per_atom": 2.5, "centre_eV": -5.53, "lower_mark_eV": -9.3, "upper_mark_eV": -1.5}, "H 1s": {"electrons_per_atom": 0.5, "centre_eV": -5.84, "lower_mark_eV": -9.6, "upper_mark_eV": -1.8}, "O 2p": {"electrons_per_atom": 4.7, "centre_eV": -3.74, "lower_mark_eV": -8.2, "upper_mark_eV": -0.8}, "N 2p": {"electrons_per_atom": 4.1, "centre_eV": -5.31, "lower_mark_eV": -9.3, "upper_mark_eV": -1.0}}, "shares_within_0.3_eV_of_the_valence_band_top_percent": {"O 2p": 66, "C 2p": 26, "H 1s": 5, "the rest": 3}, "shares_within_0.3_eV_of_the_conduction_band_bottom_percent": {"C 2p": 51, "O 2p": 20, "N 2p": 16, "H 1s": 2, "the rest": 11}, "shares_of_the_highest_filled_state_percent": {"O 2p": 66, "C 2p": 26, "H 1s": 5, "the rest": 3}, "shares_of_the_lowest_empty_state_percent": {"C 2p": 50, "O 2p": 20, "N 2p": 16, "H 1s": 2, "the rest": 12}}, "ground_state": {"method": "r²SCAN+rVV10", "program": "our DFT code", "energy_above_hull_meV_per_atom": 193, "magnetic_order": "none"}, "run_times": {"this_property": ["Our DFT code, r²SCAN+rVV10 single point with density of states (51 atoms, 48 k-points, 504-point k-mesh for the density of states): 2.8 min on 16 vCPUs (AMD EPYC)."]}}